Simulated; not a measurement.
{"formula": "Mn3Ru", "space_group": "Cmcm", "property": "magnetic ground state among collinear orders", "method": {"name": "r²SCAN", "program": "dft", "known_error": "On metals of V to Ni other than oxides and halides in our tests, it told rightly whether a magnet has a net moment or is an antiferromagnet in 82 of 96, made strong magnets' net moments 14% too large on average, and gave moments to 13 of 22 that have no magnetic order. Its competing phases and elements may have used any of our builds. Put on one zero, their energies agreed within 0.13 meV per atom in nine of ten, but about one magnetic run in fifty ended in another state."}, "notes": ["The moments are spins alone, and a site's is that within a sphere whose radius is about 0.4 of its atom's shortest bond.", "A label such as Mn2 counts that element's sites, in the structure's order.", "The polarisation is averaged over about 0.1 eV.", "Moments that are too large can reverse the polarisation's sign, as they do in iron.", "In our tests r²SCAN made most magnetic metals' net moments too large, a few by over half. A weak moment can be several times too large, and even a large one may not be real.", "r²SCAN's large moments on Mn made several metals' volumes over 5% too large in our tests."], "caution": "Some of these results are doubtful; see the notes after them.", "values": {"magnetic_order": "ferrimagnetic", "kind_of_order_is_decided_in_this_method": true, "net_moment_μB_per_formula_unit": 3.9, "magnetisation_T": 0.82, "site_moments_μB": {"Mn2": 3.61, "Mn1": -3.65, "Ru": 0.3}, "spin_polarisation_at_fermi_level_percent": 20, "list_of_orders": [{"order": "the ground state's order (spins opposed in 2/3 of the Mn–Mn pairs at 2.69 Å and none at 3.80 Å)", "energy_meV_per_magnetic_atom": -356}, {"order": "spins opposed in 2/3 of the Mn–Mn pairs at 2.69 Å and 2/3 at 3.80 Å", "energy_meV_per_magnetic_atom": -322}, {"order": "spins opposed in 5/9 of the Mn–Mn pairs at 2.69 Å and half at 3.80 Å", "energy_meV_per_magnetic_atom": -307}, {"order": "spins opposed in 8/9 of the Mn–Mn pairs at 2.69 Å and 1/3 at 3.80 Å", "energy_meV_per_magnetic_atom": -272}, {"order": "parallel spins", "energy_meV_per_magnetic_atom": 0}]}, "structure": {"cell": {"a": 5.679, "b": 8.98, "c": 4.354}, "sites": [["Mn", "4c", 0, 0.1618, 0.25], ["Mn", "8g", 0.2438, 0.8989, 0.25], ["Ru", "4c", 0, 0.6404, 0.25]], "relaxed_in": "r²SCAN", "starting_structure": "a calculated one, made by putting other elements into a structure from the Materials Project or the Crystallography Open Database and relaxing it with the learned potential PET-OMat"}, "ground_state": {"method": "r²SCAN", "program": "dft", "energy_above_hull_meV_per_atom": 19}, "notes_on_the_results": {"notes": ["By their coarse meshes of k-points, the list's energies can be several meV off.", "The crystal's relaxation began in space group P6_3/mmc with 8 atoms in the primitive cell, and didn't keep that symmetry.", "The crystal lies 19 meV per atom above another structure of this formula, one from our own calculations in space group P4/mmm.", "Spins are opposed in all of the Mn1–Mn2 pairs at 2.58 Å and in all at 2.64 Å.", "This is the lowest state found from 27 collinear starts. The list's distances and energies, per Mn, are from rougher runs with fewer k-points, on one structure from earlier in the search, far from the final one. With the two compared states relaxed and with the full k-points, this state lies 375 meV per Mn below parallel spins. The list leaves out further states, from −254 up.", "By our own fit to the orders' energies, the couplings compete. So a non-collinear order, which this search leaves out, is likely to be lower."]}}